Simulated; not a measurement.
{"step": "Ti(CH3)(Cp)* → Ti(CH3)* + (Cp)*", "abbreviations": {"Cp": "cyclopentadienyl, C5H5"}, "face": "TiN(100)", "about": "Part of a network of reactions for the thermal atomic layer deposition of TiN on itself. The slab was cut from the crystal at rev-vdW-DF2's lattice (a = 4.230 Å), and is 6.4 Å thick, with its lowest 50% of atoms held and N and Ti outermost. In rev-vdW-DF2 it had the lowest surface energy of 6 endings with the film's own formula, of 6 low-index faces that aren't polar, each in its smallest cell. In rev-vdW-DF2's tests of this slab with Cl, CO and an adatom, a finer k-mesh than the energies' moved an energy of adsorption by up to 0.03 eV (1.4%), a wider cell (where the site was the same) by 0.010 eV (0.5%), and more held layers by 0.12 eV (6.2%), where the percentages are of those energies' mean size. Its low work function can bring the program's warning of density in the vacuum, but 7.5 Å more vacuum moved the energies of NH₃, NH₂ and Br by under 0.001 eV (0.1% of their binding). Vibrations are taken on a rigid slab, so by the reduced mass the stretch of a bond to one of its N, other than H's, can be a quarter or more too low.", "method": "Plane-wave PAW DFT in our DFT code. rev-vdW-DF2 made the structures and vibrations, from starts that learned potentials proposed, and r²SCAN+rVV10, optB88-vdW and RPBE are single points on those structures. optB88-vdW is close kin to rev-vdW-DF2, so their agreement shows little, and RPBE has no dispersion, so it binds large fragments too weakly. A star marks what is adsorbed. Each fragment is alone in its cell on a clean face, where a film that grows is crowded and rough. Energies are electronic, with no zero-point energy unless they say so. The slab is Ti48N48, with its lowest 48 atoms held, in a cell of 1.07 nm² by 25 Å, with a dipole correction. Its k-mesh is 2×2 shifted for structures and 3×3 for energies, which are extrapolated from a Gaussian smearing of 0.2 eV. Each energy had a search for lower electronic states. rev-vdW-DF2's also tested for a magnet, and the other methods have spin only where it found one. Wavenumbers are with the slab held still, so by the reduced mass the stretch of a bond to one of its atoms is too low, by up to about half where that atom is much the lighter. Reactants and products are each at their lowest found, and apart, from runs that aren't among those timed here. Atoms count as bonded within 1.22 times the sum of their covalent radii plus 0.1 Å, and hollows of different stacking aren't told apart.", "search": "The learned potential PET-MAD began 32 scans, and refined the lowest. Another learned potential climbed from 32 copies of the lowest tops. DFT tried 1 of the lowest paths, and a lower one may exist. Moves between sites and conformers are taken to be faster than the step. One calculator jumped between all these structures, which is the likely cause of any warning on its trajectory's energy.", "known_errors": ["Against 15 barriers of small molecules on Ru, Rh, Ir and NiAl, derived from measurements (three are those of functionals that match molecular beams, one of them RPBE), the mean absolute error was 0.41 eV (46% of the mean size) in rev-vdW-DF2, 0.50 (55%) in r²SCAN+rVV10, 0.35 (39%) in optB88-vdW and 0.16 (18%) in RPBE. On average rev-vdW-DF2 put the 7 from the gas 0.56 eV (77%) too low, the 5 splittings on the surface 0.29 eV (31%) too low and the 3 recombinations 0.28 eV (22%) too high. In rev-vdW-DF2, 29 differences between them of over 0.2 eV (0.87 on average) were 58% off, and 86% had the right sign. So rev-vdW-DF2 missed our pass mark (0.2 eV and 25%, with differences under 50% off and 85% right in sign). RPBE met it. Trends between faces are barely tested. No measured case had a halogen, a precursor or a large ligand, or was on Mo or a silicide.", "In all 26 whole reactions that were checked against tabulated enthalpies (of metal halides, carbonyls and RuO₄), all four methods put the way from the gaseous precursor to the film too far uphill, by a mean 1.6 to 1.9 eV a molecule (47% to 57% of the mean size). Their spread doesn't show this error, and how it's shared among the steps is unknown.", "A random 162 steps were searched again on PET-MAD alone, about three times as hard and from another seed. In rev-vdW-DF2 its top was over 0.1 eV lower (about 14% of a typical barrier) in 24, and that much higher in 11. Only 10 of the lower ones were converged saddles that lead to the products, and those were at most 0.5 eV lower.", "As a test of the program alone, VASP made r²SCAN+rVV10 single points on the same structures for 1099 steps of smaller fragments without spin. Its barriers differed from our DFT code's by a mean 0.004 eV (0.6% of their mean size), and by at most 0.03."], "outcome": "On the lowest proposed path DFT couldn't converge this step's saddle, so the barrier is only an estimate, which may be too high or too low. The top is no stationary point: DFT relaxed it with its reacting coordinates held where PET-MAD's path was highest, and with springs on any other bond within the adsorbate that was about to part. ", "reaction_energy_eV": {"rev-vdW-DF2": 1.94, "r²SCAN+rVV10": 1.96, "optB88-vdW": 1.88, "RPBE": 2.15, "range": "0.27 eV, 14% of their mean size (0.08 eV without RPBE)", "signs": "agree"}, "in_rev-vdW-DF2": {"apart": {"Ti(CH3)(Cp)*": "Ti to 1 N and 4 Ti; C to 1 Ti", "Ti(CH3)*": "Ti to 1 N and 4 Ti; C to 1 Ti", "(Cp)*": "C to 1 Ti"}, "at_the_top": {"bonds_to_the_slab_Å": {"Ti1–N(s)": [1.88], "Ti1–Ti(s)": [2.86, 2.87, 3.0, 3.0], "C2–Ti(s)": [2.47], "C12–Ti(s)": [2.51]}, "own_bonds_Å": {"Ti1–C2": 2.05, "C6–C8": 1.43, "C8–C10": 1.41, "C10–C12": 1.43, "C6–C14": 1.4, "C12–C14": 1.43}, "bader_charge_e": -0.32, "bader_charges_e": {"Ti1": 0.9, "C2": -0.55, "C6": -0.09, "C8": -0.12, "C10": -0.09, "C12": -0.22, "C14": -0.09}, "work_function_eV": {"clean": 3.17, "with_it": 3.8}, "d_band_centre_of_the_bonded_atoms_when_clean_eV": 0.79, "largest_move_of_a_slab_atom_Å": 0.14, "wavenumbers_cm-1": "77i 49 72 97 115 124 132 145 207 239 306 318 337 496 521 597 599 672 690 726 799 812 822 827 979 994 1030 1031 1089 1112 1229 1328 1329 1356 1374 1400 1418 2745 2818 3021 3048 3058 3075 3087 3104"}}, "run_times": ["a search for a fragment's poses with the learned potential PET-MAD (111 atoms): 544 s on 16 vCPUs (AMD EPYC).", "a search for a step's saddles with the learned potential PET-MAD (111 atoms): 3,341 s on 16 vCPUs (Intel Xeon).", "rev-vdW-DF2 search for a saddle and its ends in our DFT code, with the learned potential PET-MAD choosing the steps, 2 runs (111 atoms): 1,973 to 5,886 s each on 16 vCPUs (AMD EPYC, Intel Xeon).", "rev-vdW-DF2 relaxation of a slab in our DFT code (96 atoms): 72 s on 16 vCPUs (Intel Xeon).", "rev-vdW-DF2 single point on a slab in our DFT code, with a search for lower electronic states, 3 runs (96 to 111 atoms): 53 to 1,048 s each on 16 vCPUs (AMD EPYC, Intel Xeon).", "r²SCAN+rVV10 single point on a slab in our DFT code, with a search for lower electronic states, 2 runs (96 to 111 atoms): 141 to 173 s each on 16 vCPUs (AMD EPYC).", "optB88-vdW single point on a slab in our DFT code, with a search for lower electronic states, 2 runs (96 to 111 atoms): 53 to 124 s each on 16 vCPUs (AMD EPYC).", "RPBE single point on a slab in our DFT code, with a search for lower electronic states, 2 runs (96 to 111 atoms): 83 to 125 s each on 16 vCPUs (AMD EPYC, Intel Xeon).", "searches for saddles and their ends with a learned potential, and not DFT (111 atoms): 29 s on one shared H100.", "rev-vdW-DF2 force constants of an adsorbate by finite differences in our DFT code, 3 runs (111 atoms): 525 to 837 s each on 16 vCPUs (AMD EPYC, Intel Xeon)."]}